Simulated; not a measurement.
{"material": "amorphous Al₅₇Ta₃₄Si₉ oxide", "family": "amorphous high-κ oxides", "design": {"base": "Al", "second": "Si", "second_percent": 9, "third": "Ta", "third_percent": 34, "fourth": null, "fourth_percent": 0, "nitrogen": 0}, "nominal_atomic_percent": {"Al": 19.76, "O": 65.34, "Si": 3.12, "Ta": 11.79}, "method": "The learned potential PET-MAD-S 1.6 cooled 6 melts of about 100 atoms (starting temperature 3900 to 4400 K) at 86 to 96 K/ps, with its pressure corrected to DFT's, to 45% of their starting temperature, and then to 300 K in a few ps. r²SCAN+rVV10 then relaxed each glass's atoms and volume at 0 K. Springs kept the hot anions from pairing. So fast a quench leaves more disorder than a real glass has, and the composition may really crystallise or unmix. VASP then calculated the cells in r²SCAN+rVV10 at one k-point, without spin. A cell counts as relaxed if no force is over 0.15 eV/Å. A learned potential proposes how the ions follow a strain or a field, and directions in which it slides are pinned. That can leave one cell's modulus a fifth too high. The moduli are Voigt's averages, an upper bound. Neighbours are counted within 1.32 times the cation's usual distance to its three nearest anions, and their means are over the cations. The mean bond length averages each kind of bond's median. The formation energy is from the elements' crystals and molecules, whose runs had their own cutoff and k-meshes, with no correction. The electrons' responses are plain r²SCAN's. The spectrum is of independent electrons on a finer mesh, with the empty bands raised by HSE06's shift. Tauc's line is fitted where α is 30,000 to 200,000 per cm, and no gap is given where it ends well below the cells' lowest transitions. The index is at 633 nm, from ε∞ in a finite field, with that spectrum's dispersion.", "check_against_measurements": {"summary": "Against measurements on dense films and bulk glasses of oxides and oxynitrides, this method's mean error, and its root-mean-square error in a change, were: density 1% low and 5% (45 cases); Young's modulus 18% low and 21% (29 cases); index 1% high and 3% (34 cases); dielectric constant κ 3% low and 37% (76 cases); Tauc gap 13% low and 23% (31 cases, and 1 with no value). Over amorphous materials of all sorts, they were 1% high and 2% for 50 bond lengths, and 1% high and 13% for 53 coordination numbers. No formation energy or thermal conductivity was compared.", "properties": {"density": {"bar": "met", "least_change_taken_as_resolved": "12%"}, "Young's modulus": {"bar": "missed, with an error in a change of 21% (23% among films), against a bar of 11% and 64% for predicting no change", "least_change_taken_as_resolved": "26%"}, "refractive index": {"bar": "missed, with an error in a change of 4.1% among films, against a bar of 3.5% and 19% for predicting no change", "least_change_taken_as_resolved": "7%"}, "dielectric constant κ": {"bar": "missed, with an error in a change of 37% (45% among films), against a bar of 15% and 90% for predicting no change", "least_change_taken_as_resolved": "57%"}, "Tauc gap": {"bar": "missed, with an error in a change of 23%, against a bar of 9% and 39% for predicting no change", "least_change_taken_as_resolved": "26%"}, "mean bond length": {"bar": "missed, with an error in a change of 2.7% among films, against a bar of 2% and 22% for predicting no change", "least_change_taken_as_resolved": "4%"}, "mean coordination number": {"bar": "missed, with an error in a change of 13% (15% among films), against a bar of 10% and 69% for predicting no change", "least_change_taken_as_resolved": "17%"}}}, "density_g_per_cm3": {"mean": 5.111, "standard_error": 0.073, "cells": 6}, "youngs_modulus_gpa": {"mean": 115.484, "standard_error": 9.754, "cells": 6}, "refractive_index": {"mean": 1.81, "standard_error": 0.017, "cells": 4}, "static_dielectric_constant": {"mean": 9.485, "standard_error": 0.397, "cells": 4}, "tauc_gap_ev": {"mean": 5.041, "standard_error": 0.095, "cells": 4}, "mean_coordination": {"mean": 4.871, "standard_error": 0.055, "cells": 6}, "mean_bond_length_angstrom": {"mean": 1.858, "standard_error": 0.004, "cells": 6}, "formation_energy_ev_per_atom": {"mean": -3.095, "standard_error": 0.007, "cells": 6}, "reuss_lower_bound_on_youngs_modulus_gpa": 97.522, "neighbours": {"Al": {"O": {"number": 4.513, "median_distance_angstrom": 1.801}}, "O": {"Al": {"number": 1.363, "median_distance_angstrom": 1.801}, "Si": {"number": 0.193, "median_distance_angstrom": 1.633}, "Ta": {"number": 1.028, "median_distance_angstrom": 1.977}}, "Si": {"O": {"number": 4.0, "median_distance_angstrom": 1.633}}, "Ta": {"O": {"number": 5.704, "median_distance_angstrom": 1.977}}}, "spectrum": {"note": "Near and below the gap it includes the defect states that so fast a quench leaves.", "photon_energy_ev": [4.0, 4.5, 5.0, 5.5, 6.0, 6.5, 7.0, 7.5, 8.0], "epsilon_2": [0.0, 0.0, 0.018, 0.232, 0.801, 1.681, 2.549, 2.884, 2.919]}, "notes_on_the_results": {"remarks": ["HSE06's highest filled and lowest empty levels at Γ, which may be a defect's, lie 4.85, 4.82, 4.82, 4.79 eV apart in the cells. It puts the six levels on each side of the gap 1.15 eV further apart, on average, than r²SCAN does.", "Tauc's line is fitted to the cells' mean r²SCAN spectrum of independent electrons, raised by that much, where α is 30,000 to 200,000 cm⁻¹. α first reaches 10,000 cm⁻¹ at 5.25 eV and 100,000 cm⁻¹ at 5.95 eV.", "The cells' own indices are 1.794, 1.786, 1.859, 1.801, and those cells' mean density is 5.048 g/cm³."]}, "run_times": ["melt and quench on the learned potential PET-MAD-S 1.6 (with VASP's single points, to correct its pressure), 6 runs (98 to 101 atoms): 2,569 to 6,510 s each on 4 vCPUs (AMD EPYC, Intel Xeon).", "r²SCAN+rVV10 relaxation in VASP, 6 runs (98 to 101 atoms): 273 to 1,288 s each on 16 vCPUs (AMD EPYC, Intel Xeon).", "r²SCAN response to a field in VASP, 4 runs (101 atoms): 1,199 to 2,169 s each on 16 vCPUs (AMD EPYC, Intel Xeon).", "r²SCAN+rVV10 force constants in VASP, 4 runs (101 atoms): 598 to 895 s each on 16 vCPUs (AMD EPYC, Intel Xeon).", "r²SCAN+rVV10 elastic constants in VASP, 6 runs (98 to 101 atoms): 575 to 1,509 s each on 16 vCPUs (AMD EPYC, Intel Xeon).", "HSE06 levels in VASP, 4 runs (101 atoms): 143 to 215 s each on 16 vCPUs (AMD EPYC, Intel Xeon).", "r²SCAN optical spectrum in VASP, 4 runs (101 atoms): 482 to 612 s each on 16 vCPUs (AMD EPYC, Intel Xeon)."]}